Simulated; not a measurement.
{"formula": "NaAgZrTe3", "space_group": "P2_1/m", "property": "electric field gradients and quadrupole couplings", "method": {"name": "r²SCAN+rVV10", "program": "dft", "known_error": "In our tests on 74 crystals, 83 quadrupole couplings of various elements lay typically 10% from the measured ones, and within 25% four times in five, though small ones can be far off."}, "notes": ["The gradients are for atoms at rest. Vzz is the tensor's principal value of largest size. A coupling is the size of eQVzz/h, for the isotope's tabulated quadrupole moment Q (Stone, IAEA, INDC(NDS)-0833, 2021). A site's number counts its element's sites in the structure's order.", "Spin–orbit coupling is left out, which can move the gradients at and beside Te. In our tests it moved some heavy elements' by next to nothing, and Bi's in Bi₂Se₃ by over half.", "The remaining notes are on the crystal's structure and ground state.", "The ground state's two gaps alone don't show whether spin–orbit coupling has inverted the bands.", "r²SCAN+rVV10 puts Cu's and Ag's filled d levels too high, so such a compound's gap is typically 0.6 to 1.1 eV too narrow, and can close.", "With spin–orbit coupling a gap in r²SCAN+rVV10 is usually too narrow, unless the bands are inverted, so it needn't be nearer the real one than the gap without."], "values": {"sites": {"Na": {"Vzz_1e21_V_per_m2": 0.34, "asymmetry": 0.35, "Vzz_axis": "at 80° to its shortest bond (to Te)", "isotope": "23Na", "quadrupole_coupling_size_MHz": 0.867, "highest_NQR_line_MHz": 0.442}, "Ag": {"Vzz_1e21_V_per_m2": 1.65, "asymmetry": 0.37}, "Zr": {"Vzz_1e21_V_per_m2": -3.56, "asymmetry": 0.4, "isotope": "91Zr", "quadrupole_coupling_size_MHz": 15.1, "highest_NQR_line_MHz": 4.41}, "Te1": {"Vzz_1e21_V_per_m2": 15.9, "asymmetry": 0.36}, "Te2": {"Vzz_1e21_V_per_m2": -4.65, "asymmetry": 0.72}, "Te3": {"Vzz_1e21_V_per_m2": 21.0, "asymmetry": 0.61}}}, "structure": {"cell": {"a": 8.224, "b": 4.146, "c": 10.254, "beta": 106.16}, "sites": [["Na", "2e", 0.2415, 0.25, 0.288], ["Ag", "2e", 0.08, 0.25, 0.5945], ["Zr", "2e", 0.6917, 0.25, 0.1762], ["Te", "2e", 0.0764, 0.25, 0.8614], ["Te", "2e", 0.5735, 0.25, 0.868], ["Te", "2e", 0.7126, 0.25, 0.4582]], "relaxed_in": "r²SCAN+rVV10", "starting_structure": "a calculated one, made by putting other elements into a structure from the Materials Project or the Crystallography Open Database and relaxing it with the learned potential PET-OMat"}, "ground_state": {"method": "r²SCAN+rVV10", "program": "dft", "energy_above_hull_meV_per_atom": 0, "magnetic_order": "none"}, "run_times": {"this_property": ["r²SCAN+rVV10 single point with electric field gradients (12 atoms, 120 k-points): 24 s on 16 vCPUs (Intel Xeon)."]}}